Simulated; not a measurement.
{"formula": "BaBeF4", "space_group": "Pnma", "property": "surface energy and band edges", "of": {"face": "(0 0 1)", "termination": "F, with F at 0.65 Å and Ba at 0.83 Å beneath it as cut"}, "method": {"name": "r²SCAN on a slab, with HSE06 for the band edges that are marked so", "program": "dft", "known_error": "In our tests on ten faces, ionisation energies were on average 0.4 eV off in HSE06 and 0.8 in r²SCAN, and up to 1.1 and 1.7 too low (MgO), and seven faces' affinities 0.3 and 0.4 eV off on average, and up to 0.9 and 1.2; the surface energy is untested."}, "notes": ["The band edges are the crystal's own, and leave out the face's states in the gap.", "The cut breaks 17.1 Ba–F (2.68 to 2.83 Å) bonds per nm², for the two new faces together.", "The slab is bare and stoichiometric. A learned potential (PET-OMat) chose its cut and starting positions, from which r²SCAN relaxed it, with its middle held. A reconstruction may have been missed.", "The remaining notes are on the crystal's structure and ground state.", "The gap of a halide in r²SCAN is typically 25 to 35% too narrow, by our tests."], "caution": "Some of these results are doubtful; see the notes after them.", "values": {"surface_energy_J_per_m2": 0.43, "ionisation_energy_eV": 8.87, "electron_affinity_eV": 0.17, "ionisation_energy_hse06_eV": 9.97, "electron_affinity_hse06_eV": -0.08, "filled_surface_states_above_valence_top_eV": 0.35, "tensile_surface_stress_averaged_over_directions_N_per_m": 0.5, "outer_atoms_move_out_from_slab_middle_A": {"F": -0.11}}, "structure": {"cell": {"a": 8.874, "b": 5.261, "c": 7.042}, "sites": [["Ba", "4c", 0.1874, 0.25, 0.1544], ["Be", "4c", 0.0539, 0.25, 0.6937], ["F", "4c", 0.1738, 0.25, 0.5361], ["F", "4c", 0.389, 0.25, 0.8715], ["F", "8d", 0.08, 0.0121, 0.8211]], "relaxed_in": "r²SCAN", "starting_structure": "a measured one from the Crystallography Open Database", "slab": {"atoms": 72, "thickness_A": 21.1, "surface_cell": {"a": 5.26, "b": 8.87, "gamma": 90.0}}}, "ground_state": {"method": "r²SCAN", "program": "dft", "energy_above_hull_meV_per_atom": 0, "magnetic_order": "none"}, "notes_on_the_results": {"notes": ["The gap is wider than any in our tests, so the band edges may be off by more than in those."]}, "run_times": {"this_property": ["The learned potential PET-OMat, first guess at the structure, which DFT may not use (24 atoms): 9 s on 4 vCPUs (Intel Xeon).", "The learned potential PET-OMat, screening and relaxations of candidate slabs, 3 runs (at most 128 atoms): from 1.8 min (1 face) to 13 min (13 faces) on 16 vCPUs, summing to 19 min.", "r²SCAN relaxation in a fixed cell, 5 runs (cell with vacuum): from 29 s (48 atoms, 12 k-points, 6 steps) to 1.7 min (144 atoms, 6 k-points, 6 steps) on 16 vCPUs, summing to 4.3 min.", "r²SCAN relaxation in a fixed cell (48 atoms, 8 k-points, cell with vacuum, 8 steps): 69 s on 4 vCPUs (AMD EPYC).", "r²SCAN single point, 7 runs: from 9 s (24 atoms, 48 k-points) to 91 s (96 atoms, 6 k-points, cell with vacuum) on 4 vCPUs, summing to 4.6 min.", "r²SCAN single point, 5 runs (cell with vacuum): from 16 s (96 atoms, 2 k-points) to 58 s (144 atoms, 6 k-points) on 16 vCPUs (AMD EPYC), summing to 2.2 min.", "r²SCAN single point with band energies, 3 runs (cell with vacuum): from 71 s (72 atoms, 12 k-points, bands at 22 k-points) to 2.5 min (144 atoms, 6 k-points, bands at 14 k-points) on 16 vCPUs, summing to 5.2 min.", "r²SCAN single point with band energies (24 atoms, 24 k-points, bands at 1 k-point): 13 s on 4 vCPUs (AMD EPYC).", "HSE06 single point, 4 runs: from 19 s (24 atoms, 24 k-points) to 80 s (96 atoms, 2 k-points, cell with vacuum) on 16 vCPUs (AMD EPYC), summing to 3.3 min.", "Together these used 9.4 vCPU-hours.", "These runs were for 3 cuts of its faces together."]}}